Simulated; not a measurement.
{"formula": "LaUMoO6", "space_group": "P-31c", "property": "refractive index and optical absorption", "method": {"name": "r²SCAN+U by independent particles, moved to HSE06's gap, without excitons, local fields, phonons or spin–orbit coupling", "program": "dft", "known_error": "We have no test on magnets, and in our tests on 54 other crystals with direct gaps over 1.2 eV, it missed the refractive index measured below the gap by 3% on average."}, "notes": ["Spin–orbit coupling, which is left out, may change the gap and this spectrum.", "The onsets share the error of HSE06's gap. In our one test on a magnet of a 4d or 5d metal HSE06's gap was about 2 eV wider than the measured one, and in 44 magnetic insulators of 3d metals it missed by 0.7 eV on average.", "The remaining notes are on the crystal's structure and ground state.", "The gap in r²SCAN+U may be too narrow, but a U on Mo or W can also open a gap in a crystal that is really a metal.", "r²SCAN+U can choose the wrong magnetic order, or give one to a crystal that really has none."], "caution": "Some of these results are doubtful; see the notes after them.", "structure": {"cell": {"a": 5.539, "c": 10.316}, "sites": [["La", "2b", 0, 0, 0], ["U", "2c", "1/3", "2/3", 0.25], ["Mo", "2d", "2/3", "1/3", 0.25], ["O", "12i", 0.004, 0.3573, 0.1416]], "relaxed_in": "r²SCAN+U (U = 1 eV on uranium and 2.7 eV on Mo)", "starting_structure": "a calculated one from the Alexandria database"}, "values": {"refractive_index_at_long_wavelengths": 2.24, "electronic_permittivity": 5.01, "refractive_index_at_589_nm": 2.27, "refractive_index_at_589_nm_by_polarisation": {"across c": 2.33, "along c": 2.15}, "birefringence_at_long_wavelengths": 0.262, "birefringence_at_589_nm": 0.196, "abbe_number": null, "onset_of_direct_absorption_at_1_per_μm_eV": 1.67, "onset_above_band_gap_eV": 0.02, "onset_of_direct_absorption_at_10_per_μm_eV": 2.53, "direct_absorption_at_589_nm_per_μm": 0.65, "efficiency_of_an_ideal_solar_cell_0.5_μm_thick_by_direct_absorption_percent": 23.2}, "ground_state": {"method": "r²SCAN+U", "program": "dft", "energy_above_hull_meV_per_atom": 116, "magnetic_order": "antiferromagnetic"}, "notes_on_the_results": {"notes": ["Every transition is moved up by 0.50 eV, which makes the least direct gap 1.66 eV, as in HSE06. That is also its band gap, to within 0.02 eV.", "The transition across r²SCAN+U's least direct gap is weak: its Kane energy 2|p|²/m is 0.02 eV, as a mean over polarisations (0.03 across c and 0.00 along c). That is summed over the 2 transitions within about 0.03 eV of the lowest. No transition at that point up to 3.0 eV higher has a mean Kane energy of 1 eV.", "Some polarisation reaches 1 per μm at 1.66 eV, and at 2.30 eV all of them do, a spread of 0.64 eV. By axis, it is first reached at 1.66 eV across c and 2.30 eV along c. In between, the strongest absorption falls back to 0.01 per μm, at 2.18 eV.", "Up to 9 eV, the mean ε₂, smoothed by 0.1 eV, has peaks of 0.97 at 1.9 eV, 2.3 at 2.6 eV, 3.2 at 3.4 eV and 5.9 at 8.0 eV.", "Light of 589 nm lies above the direct gap, so the index there is the real part of a complex one, which we haven't tested and which can change fast with the wavelength. The mean index rises by 0.1575 from 656 to 486 nm, for an Abbe number of 8.1, which doesn't count, since the crystal absorbs at or near those wavelengths.", "Sunlight (AM1.5G) offers 24.0 mA/cm² above the band gap of 1.65 eV, of which a film 500 nm thick on a mirror, with no reflection at its front, absorbs 18.7. With only the radiative loss of a perfect absorber with that gap, a film's efficiency would be 23.2%.", "In a magnet one shift for all transitions is crude, and those within an ion's own shell, which colour many such crystals, are missing. With uranium, spin–orbit coupling could lower the edge by anything from almost nothing to about 1.2 eV, and no value from this spectrum is corrected for that. If p, d or f levels of uranium form a band edge, spin–orbit coupling mixes them, which can brighten a weak or forbidden transition, though not one that parity forbids, and can shrink the spread between polarisations. r²SCAN+U misplaces the f levels of La and uranium, so the transitions from or to them are unreliable.", "The order of its spins splits polarisations that the given structure makes alike, so the spread of the onsets is unsure, and the birefringence may owe something to that order.", "HSE06 can hold up moments and open a false gap in a compound of a 4d or 5d metal that is really a metal, as many ruthenates and molybdates are.", "The remaining notes are on the crystal's structure and ground state.", "The ground state's band edges weren't searched for again with spin–orbit coupling, so its gap with that may be too wide."]}, "run_times": {"this_property": ["HSE06 single point with band energies (36 atoms, 16 k-points, bands at 4 k-points, spin-polarised): 12 min on 32 vCPUs (Intel Xeon).", "PBEsol+U single point (36 atoms, 4 k-points, spin-polarised): 26 s on 4 vCPUs (Intel Xeon).", "HSE06 single point (36 atoms, 16 k-points, spin-polarised): 8.5 min on 32 vCPUs (Intel Xeon).", "r²SCAN+U single point with independent-particle optics, 2 runs (36 atoms, 96 k-points, spin-polarised): 4.5 min (1 k-point for the optics, 163 empty bands) and 2.8 h (230 empty bands, k·p interpolation between the k-points) on 16 vCPUs (Intel Xeon).", "Together these used 57 vCPU-hours."]}}